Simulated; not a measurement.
{"material": "amorphous Si oxynitride with 56% N", "nominal_atomic_percent": {"N": 34.15, "O": 26.83, "Si": 39.02}, "how_its_cells_were_made": "The learned potential PET-MAD-S 1.6 cooled 6 melts of about 100 atoms (starting temperature 3900 to 4200 K) at 87 to 92 K/ps, with its pressure corrected to DFT's, to 45% of their starting temperature, and then to 300 K in a few ps. VASP, in r²SCAN+rVV10 without spin, then relaxed each glass's atoms and volume at 0 K. Springs kept the hot anions from pairing. So fast a quench leaves more disorder than a real glass has, and the composition may really crystallise or unmix.", "cell": "Number 2 of 6. One cell's values scatter about the glass's.", "atoms_in_the_cell": {"N": 34, "O": 27, "Si": 39}, "structure": {"method": "A learned potential's quench, last relaxed in r²SCAN+rVV10 by our DFT code.", "cubic_cell_side_angstrom": 10.522, "positions_angstrom": {"N": [[7.92, 8.81, 6.03], [1.71, 9.59, 3.39], [10.05, 2.72, 5.42], [8.06, 2.4, 1.48], [8.02, 7.65, 3.34], [2.03, 6.69, 4.71], [3.28, 10.44, 5.55], [7.44, 5.37, 1.85], [2.79, 1.8, 3.44], [3.96, 2.46, 6.79], [5.41, 10.25, 6.76], [6.66, 6.33, 4.92], [2.69, 2.95, 1.29], [6.24, 3.72, 5.7], [7.92, 1.06, 6.35], [5.62, 3.23, 2.82], [1.95, 6.74, 2.2], [7.67, 2.8, 8.67], [4.8, 1.67, 9.17], [6.05, 6.56, 10.11], [8.02, 8.02, 0.6], [7.49, 10.49, 8.48], [0.16, 8.46, 6.88], [5.87, 9.37, 10.0], [9.77, 10.47, 4.65], [5.27, 4.3, 8.37], [8.52, 4.79, 4.38], [1.28, 5.27, 0.11], [3.39, 7.83, 10.39], [0.2, 1.19, 2.17], [8.53, 0.28, 0.31], [6.06, 3.81, 0.12], [8.72, 5.34, 9.89], [3.76, 5.26, 0.35]], "O": [[3.27, 4.54, 3.37], [8.06, 5.1, 7.19], [3.37, 10.45, 10.42], [9.06, 8.72, 8.98], [4.27, 10.29, 2.84], [5.27, 1.49, 4.67], [5.94, 8.98, 4.33], [3.93, 5.13, 6.11], [4.21, 7.75, 6.27], [5.76, 1.02, 0.94], [10.26, 7.74, 4.71], [10.28, 3.97, 8.58], [0.63, 4.52, 3.56], [5.41, 8.04, 1.76], [9.91, 9.18, 2.19], [1.1, 9.14, 9.53], [7.77, 2.0, 4.02], [1.95, 6.65, 7.11], [3.79, 7.98, 3.65], [7.37, 10.07, 2.43], [0.1, 2.31, 10.42], [9.89, 1.35, 8.13], [0.03, 5.43, 5.97], [2.7, 3.6, 9.06], [1.82, 1.54, 8.41], [3.21, 9.35, 8.06], [0.2, 6.79, 8.9]], "Si": [[7.11, 10.13, 6.84], [3.34, 2.23, 8.38], [7.85, 9.45, 9.84], [4.86, 3.96, 6.72], [7.73, 5.99, 3.44], [2.55, 4.12, 0.05], [6.87, 3.71, 1.61], [7.62, 6.38, 0.36], [2.56, 6.5, 0.6], [2.71, 9.19, 9.58], [10.44, 5.44, 9.66], [8.28, 1.35, 7.98], [6.33, 2.65, 4.33], [9.5, 1.58, 0.89], [6.01, 2.94, 9.19], [4.98, 0.3, 10.21], [4.54, 1.03, 6.01], [4.98, 8.87, 3.06], [2.22, 7.94, 3.41], [0.64, 6.96, 5.98], [3.84, 3.14, 2.74], [7.11, 7.97, 4.78], [5.19, 5.12, 9.94], [3.17, 6.53, 6.08], [7.29, 0.81, 1.4], [4.0, 9.3, 6.66], [8.98, 1.51, 5.09], [1.66, 1.98, 2.21], [10.09, 4.27, 4.87], [0.1, 10.21, 3.18], [1.93, 5.47, 3.41], [0.01, 8.36, 8.56], [8.49, 4.3, 8.52], [0.42, 2.3, 8.81], [3.03, 0.13, 3.88], [7.39, 5.0, 5.68], [5.19, 7.96, 0.14], [8.34, 8.73, 2.1], [9.63, 8.99, 5.61]]}}, "density": {"method": "The volume that VASP's r²SCAN+rVV10 gave after the learned potential's quench.", "known_error": "It was 4% from the measured density (root mean square) in 45 oxide glasses and dense films.", "g_per_cm3": 2.86}, "thermal_conductivity": {"method": "Calculated by the harmonic theory of Allen and Feldman, in r²SCAN+rVV10 without spin, by our plane-wave PAW DFT code. That relaxed the cell's atoms again at its volume, to 0.003 eV/Å, and found its force constants by perturbation theory, at 500 eV and Γ. They were interpolated to 4×4×4 wavevectors, with the long-ranged forces of the Born charges. A mode's diffusivity sums its couplings to the others by the heat flux, and we gave that sum's delta function a Gaussian's standard deviation of 1.7 meV, which is four spacings of the lower half of the modes. The modes have Bose–Einstein statistics, and the structure is frozen at every temperature. Anharmonicity, the long free paths of sound waves, any electrons' heat and a film's interfaces are left out.", "known_error": "It usually reads low, and it failed its check on films. For about 55 bulk oxide glasses at room temperature, it gave a median 0.8 of the measured value, and 0.65 to 1.1 for eight in ten. About a quarter of those were measured as diffusivities, which we multiplied by our own heat capacities. For 19 oxide and nitride films the median was 0.8 too, but that range was 0.5 to 1.6, and it predicted the changes between one laboratory's films no better than assuming none. In–Zn and In–Ga–Zn oxides read 0.45 to 0.75, and no oxide of Hf or Zr could be checked. Other temperatures are nearly unchecked, and the cold values can be much lower still, as Si₃N₄'s was at 100 K.", "cautions": ["Some of these results are doubtful; see the notes after them."], "at_300_k_w_per_m_k": 1.23, "along_x_y_and_z_at_300_k_w_per_m_k": [1.27, 1.34, 1.08], "by_temperature_w_per_m_k": {"100 K": 0.472, "150 K": 0.746, "200 K": 0.955, "250 K": 1.11, "300 K": 1.23, "400 K": 1.4, "500 K": 1.5, "600 K": 1.56}, "notes_on_the_results": {"cautions": ["In this cell, halving or doubling the Gaussian changes the value at 100 K by 13%."]}}, "dielectric_response": {"method": "Perturbation theory in r²SCAN+rVV10 by our DFT code, on a shifted 2×2×2 mesh, with the ions' part from the harmonic modes at Γ. One soft mode can dominate that part in a cell.", "known_error": "These weren't themselves checked against measurements. In 356 oxide cells both constants were a median 2% above those of a method in VASP, whose static constant erred by about 25% against measured oxides. That one was 1.6 to 1.8 times too high for five of nine films with much La or Zr, and only 0.4 to 0.6 of the four highest measured constants, those of Nb₂O₅, SrTa₂O₆, LaLuO₃ and a bismuth borate.", "electronic_dielectric_constant": 3.32, "static_dielectric_constant": 6.71, "mean_born_charges_e": {"N": -2.24, "O": -1.89, "Si": 3.26}}, "run_times": ["r²SCAN+rVV10 relaxation, perturbation theory with a field and Allen–Feldman sums in our DFT code (100 atoms): 341 s on 16 vCPUs (AMD EPYC)."]}